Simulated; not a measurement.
{"formula": "K3WCl2F6", "space_group": "P-3m1", "property": "electric field gradients and quadrupole couplings", "method": {"name": "r²SCAN+U (U = 3 eV on W)", "program": "dft", "known_error": "In our tests on 74 crystals, none a known magnet or with a U, 83 quadrupole couplings lay typically 10% from the measured ones, but small ones can be far off, and in four salts with nearly degenerate d orbitals Fe's Mössbauer splittings were mostly 1.6 to 3 times too large."}, "notes": ["The gradients are for atoms at rest. Vzz is the tensor's principal value of largest size. A coupling is the size of eQVzz/h, for the isotope's tabulated quadrupole moment Q (Stone, IAEA, INDC(NDS)-0833, 2021).", "Spin–orbit coupling is left out, which can move the gradients at and beside W. In our tests it moved some heavy elements' by next to nothing, and Bi's in Bi₂Se₃ by over half.", "We haven't compared a gradient at W with measurement, so the known error doesn't cover it.", "The gradients are those of the magnetic state, whose order, uneven filling of the orbitals or slight distortion can give a site a gradient or an asymmetry that the structure's symmetry forbids. Where it makes a site's atoms differ, the largest is given. An NQR line leaves out the hyperfine field of that order, which would split it.", "The remaining notes are on the crystal's structure and ground state.", "The gap in r²SCAN+U may be too narrow, but a U on Mo or W can also open a gap in a crystal that is really a metal.", "The magnetic orders were compared without spin–orbit coupling, which is strong on W, and can change which is lowest.", "r²SCAN+U can choose the wrong magnetic order, or give one to a crystal that really has none.", "A U can give moments to a compound with one d electron that really has none, as it does the metal SrVO₃, and VO₂, whose ions really pair."], "caution": "The crystal's structure or ground state is in some doubt; see the notes after the results.", "structure": {"cell": {"a": 8.029, "c": 4.304}, "sites": [["K", "3e", 0.5, 0, 0], ["W", "1b", 0, 0, 0.5], ["Cl", "2d", "1/3", "2/3", 0.4738], ["F", "6i", 0.1157, 0.8843, 0.7364]], "relaxed_in": "r²SCAN+U (U = 3 eV on W)", "starting_structure": "a calculated one from the Alexandria database"}, "values": {"sites": {"K": {"Vzz_1e21_V_per_m2": 1.42, "asymmetry": 0.75, "isotope": "39K", "quadrupole_coupling_size_MHz": 2.06, "highest_NQR_line_MHz": 1.13}, "W": {"Vzz_1e21_V_per_m2": -26.7, "asymmetry": 0.04}, "Cl": {"Vzz_1e21_V_per_m2": 1.83, "asymmetry": 0.0, "Vzz_axis": "along c", "isotope": "35Cl", "quadrupole_coupling_size_MHz": 3.62, "highest_NQR_line_MHz": 1.81}, "F": {"Vzz_1e21_V_per_m2": 7.96, "asymmetry": 0.65}}}, "ground_state": {"method": "r²SCAN+U", "program": "dft", "energy_above_hull_meV_per_atom": 34, "magnetic_order": "antiferromagnetic"}, "notes_on_the_results": {"notes": ["By Löwdin's projections, Cl's p orbital along the axis of Vzz holds 1.93 electrons, and the two across it 1.94 each on average. These counts move charge from anions to cations, so they compare only between sites with like neighbours, and to about 0.03 electron. In our tests an imbalance of under 0.2 electron followed the gradient poorly.", "The remaining notes are on the crystal's structure and ground state.", "The crystal's relaxation began in space group C2/m with 12 atoms in the primitive cell, and ended within 0.03 Å of the higher symmetry of space group P-3m1.", "The electrons with a U may settle in several states, and this is the lowest that a search found in this cell."]}, "run_times": {"this_property": ["r²SCAN+U single point with electric field gradients (24 atoms, 75 k-points, spin-polarised): 30 s on 16 vCPUs (Intel Xeon).", "r²SCAN+U single point (24 atoms, 75 k-points, spin-polarised): 34 s on 16 vCPUs (Intel Xeon).", "Together these used 17 vCPU-minutes."]}}